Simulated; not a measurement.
{"formula": "Te2I", "space_group": "Pnma", "property": "relaxed structure and formation energy", "method": {"name": "r²SCAN+rVV10", "program": "dft", "known_error": "On crystals of molecules or chains in our tests, it missed measured formation enthalpies by 0.07 eV per atom and volumes by 3% on average. Its competing phases and elements may have used any of our builds. Put on one zero, their energies agreed within 0.13 meV per atom in nine of ten, but about one magnetic run in fifty ended in another state."}, "notes": ["The values with spin–orbit coupling rest on a further run, with no atom moved. All the others leave it out.", "The hull is built from a list of measured and predicted phases of these elements, in the same method. Most of those were relaxed by a learned potential and then loosely by DFT, which in a few left the potential's cell as it was.", "A label such as Te1 counts that element's sites, in the structure's order.", "With spin–orbit coupling a gap in r²SCAN+rVV10 is usually too narrow, so it needn't be nearer the real one than the gap without."], "caution": "Some of these results are doubtful; see the notes after them.", "values": {"formation_energy_eV_per_atom": -0.065, "energy_above_hull_meV_per_atom": 0, "cohesive_energy_eV_per_atom": 2.22, "band_gap_eV": 0.5, "gap_is_direct": true, "least_direct_gap_eV": 0.5, "density_g_per_cm3": 5.71, "volume_Å3_per_atom": 37.07, "magnetic_order": "none", "formation_energy_with_spin_orbit_eV_per_atom": -0.063, "band_gap_with_spin_orbit_eV": 0.35, "least_direct_gap_with_spin_orbit_eV": 0.35, "dimensions_of_bonding": 1, "is_polar": false, "nearest_neighbours_Å": {"Te–Te": 2.87, "Te–I": 3.09}, "neighbours": {"Te1": "2 Te at 2.89 Å and 2 I at 3.09 Å", "Te2": "3 Te (2 at 2.87 and 1 at 2.96 Å)", "Te3": "2 Te at 2.87 Å (92° apart) and 2 I at 3.16 Å", "Te4": "3 Te (2 at 2.89 and 1 at 2.96 Å)", "I1": "2 Te at 3.16 Å (82° apart)", "I2": "2 Te at 3.09 Å (84° apart)"}, "lowest_mixture_of_other_formulas": [{"formula": "TeI", "space_group": "C2/m", "share_of_atoms": 0.667, "formation_energy_eV_per_atom": -0.09, "structure_is_from": "the Materials Project"}, {"formula": "Te", "share_of_atoms": 0.333}], "energy_above_that_mixture_meV_per_atom": -5}, "measured": ["Measured at an unlisted temperature: a = 15.295 Å, b = 4.123 Å and c = 13.694 Å (Kniep et al., Zeitschrift für anorganische und allgemeine Chemie 422, 17, 1976; COD 1527658). The relaxed volume is 3.0% larger. In the measured cell, the relaxed fractional coordinates put every atom within 0.07 Å of its measured place.", "Measured on Te2I (phase not stated): band gap 0.69 eV (single crystal, thermal gap from conductivity, electrical conductivity vs temperature).", "Measured: density 5.88 g/cm³ (orthorhombic).", "Measured: density 5.88 g/cm³ (single crystal, X-ray density, X-ray diffraction).", "Measured: volume 35.98 Å³/atom (diffraction)."], "structure": {"cell": {"a": 15.577, "b": 4.129, "c": 13.833}, "sites": [["Te", "4c", 0.075, 0.25, 0.2311], ["Te", "4c", 0.2222, 0.25, 0.5567], ["Te", "4c", 0.3157, 0.25, 0.1939], ["Te", "4c", 0.4105, 0.25, 0.5859], ["I", "4c", 0.1563, 0.25, 0.864], ["I", "4c", 0.4462, 0.25, 0.8952]], "relaxed_in": "r²SCAN+rVV10", "before_relaxation": {"source": "a measured one from the Crystallography Open Database", "space_group": "Pnma", "cell": {"a": 15.295, "b": 4.123, "c": 13.694}, "sites": [["Te", "4c", 0.0741, 0.25, 0.2302], ["Te", "4c", 0.2231, 0.25, 0.552], ["Te", "4c", 0.3167, 0.25, 0.1899], ["Te", "4c", 0.4118, 0.25, 0.583], ["I", "4c", 0.1558, 0.25, 0.8639], ["I", "4c", 0.4477, 0.25, 0.896]]}}, "notes_on_the_results": {"notes": ["DFT reaches this structure both by itself and after a learned potential has taken the relaxation's first steps. No distortion of lower symmetry was looked for, except any that an order of spins or orbitals brings, so the crystal may be unstable against one.", "With a gap as narrow as this crystal's, r²SCAN+rVV10 can put the wrong valley lowest, as it does in Ge.", "The strongest bonds, judged by their lengths, form chains, and the shortest contact between those is Te–I at 3.84 Å.", "The formation energy is relative to trigonal Te and solid I₂.", "Another structure of this formula, one from our own calculations in space group C2/m, lies 3 meV per atom below the crystal, which counts as a tie, and has nearly the same volume.", "No moments survive from a start with parallel spins.", "The band gap is direct, at Γ.", "Spin–orbit coupling changes the gap by at most a third, and on average narrows the direct gaps by under a third of the least one, so the bands are taken not to be inverted by it. Its band edges weren't searched for again with spin–orbit coupling, so its gap with that may be too wide.", "At its size, the gap in r²SCAN+rVV10 is typically 20 to 40% too narrow, by our tests, and can be under half the real one."]}, "run_times": {"relaxation_and_ground_state": ["r²SCAN+rVV10 single point, 2 runs (24 atoms, 12 k-points, spin-polarised): 26 s each on 16 vCPUs (Intel Xeon).", "r²SCAN+rVV10 single point (24 atoms, 12 k-points): 51 s on 4 vCPUs (Intel Xeon).", "r²SCAN+rVV10 relaxation, 3 runs (24 atoms): from 25 s (12 k-points, 7 steps) to 47 s (24 k-points, 10 steps) on 16 vCPUs (Intel Xeon), summing to 98 s.", "r²SCAN+rVV10 single point with band energies, 2 runs (24 atoms, 28 k-points): 36 s (bands at 12 k-points) and 61 s (bands at 63 k-points) on 16 vCPUs (Intel Xeon).", "r²SCAN+rVV10+SOC single point with band energies (24 atoms, 12 k-points, bands at 10 k-points): 46 s on 16 vCPUs (Intel Xeon).", "Together these used 82 vCPU-minutes."]}}